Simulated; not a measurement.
{"formula": "CaScGaS4", "space_group": "Imma", "property": "phonon spectrum", "method": {"name": "harmonic phonons by finite displacements in r²SCAN", "program": "The DFT code for the forces and phonopy 4.13 for the interpolation, with our own scripts for the force constants and sums", "known_error": "In our tests of r²SCAN on insulators without moments, the highest optical frequency at Γ, without any longitudinal shift, was typically 1.3% from the measured one (91 crystals) and the entropy at 298 K 1.2% (62), with nine in ten within about 6 and 4%, but one soft polar mode was 30% too low."}, "notes": ["The force constants are from frozen waves at 5 distinct wavevectors, on a superlattice that is at least 14 Å across.", "The LO–TO splitting is from Born charges and ε∞ found by perturbation theory with r²SCAN.", "The optical frequencies at Γ are without the shift of the longitudinal modes.", "The sums over the modes are given whether or not the crystal survives to each temperature, and leave out anharmonicity and thermal expansion.", "An instability between the calculated wavevectors could be missed, as could a weak one to a uniform strain.", "The Debye temperature is that of a Debye spectrum with the same mean frequency, and can lie far from the usual one, which rests on the sound waves.", "The dispersion's lines are in the reciprocal axes of the conventional cell, and run from Γ up to the wave that doubles the primitive cell. A point with * is interpolated, which is least sure for the lowest branches, and can make a real mode imaginary. At ζ = 0 the longitudinal modes have their shift for that direction.", "Wavevectors q are in the reciprocal axes of the conventional cell."], "caution": "The crystal's structure or ground state is in some doubt; see the notes after the results.", "values": {"has_imaginary_modes": false, "highest_frequency_cm-1": 409, "optical_frequencies_at_gamma_cm-1": [90, 90, 104, 109, 120, 130, 135, 142, 144, 144, 152, 183, 185, 190, 191, 191, 202, 218, 221, 231, 241, 243, 246, 255, 255, 258, 265, 271, 280, 283, 284, 291, 301, 309, 313, 338, 346, 371, 377], "highest_longitudinal_frequency_at_gamma_cm-1": 409, "frequencies_at_zone_boundary_cm-1": {"q = (0, 1/2, 1/2)": [68, 78, 78, 80, 82, 102, 111, 122, 138, 142, 146, 161, 170, 179, 188, 194, 196, 199, 200, 201, 213, 220, 225, 229, 238, 241, 251, 259, 259, 268, 272, 272, 273, 289, 301, 304, 308, 316, 354, 357, 386, 400], "q = (1/2, 0, 1/2)": [72, 72, 82, 87, 94, 106, 113, 115, 134, 139, 146, 163, 167, 170, 170, 186, 192, 198, 207, 208, 212, 217, 227, 236, 241, 245, 249, 252, 261, 262, 274, 278, 284, 289, 300, 302, 333, 333, 344, 345, 375, 390], "q = (0, 0, 1)": [75, 83, 88, 98, 117, 118, 120, 120, 124, 125, 150, 167, 168, 169, 175, 185, 190, 206, 206, 207, 209, 222, 223, 226, 238, 246, 248, 254, 259, 266, 272, 278, 280, 285, 291, 314, 330, 343, 344, 346, 375, 384], "q = (1/2, 1/2, 0)": [83, 83, 92, 92, 115, 115, 117, 117, 130, 130, 155, 155, 167, 167, 184, 184, 197, 197, 202, 202, 222, 222, 233, 233, 239, 239, 252, 252, 258, 258, 280, 280, 288, 288, 305, 305, 309, 309, 365, 365, 371, 371]}, "dispersion_cm-1": {"(ζ, 0, 0)": {"ζ = 0": [0, 0, 0, 90, 91, 104, 117, 120, 130, 135, 142, 143, 144, 152, 183, 185, 190, 191, 191, 202, 218, 231, 237, 241, 243, 248, 255, 255, 265, 271, 280, 283, 285, 285, 291, 309, 313, 338, 346, 369, 371, 377], "ζ = 1/2*": [68, 76, 88, 104, 107, 108, 118, 121, 124, 127, 129, 147, 156, 171, 180, 196, 198, 200, 202, 208, 211, 216, 235, 238, 248, 249, 252, 255, 256, 259, 273, 274, 275, 291, 300, 314, 327, 332, 345, 352, 369, 382], "ζ = 1": [75, 83, 88, 98, 117, 118, 120, 120, 124, 125, 150, 167, 168, 169, 175, 185, 190, 206, 206, 207, 209, 222, 223, 226, 238, 246, 248, 254, 259, 266, 272, 278, 280, 285, 291, 314, 330, 343, 344, 346, 375, 384]}, "(0, ζ, 0)": {"ζ = 0": [0, 0, 0, 90, 90, 106, 109, 120, 130, 135, 142, 143, 144, 152, 183, 185, 190, 191, 191, 218, 221, 231, 241, 243, 246, 254, 255, 255, 258, 265, 271, 280, 283, 285, 293, 301, 309, 313, 346, 371, 377, 409], "ζ = 1/2*": [67, 76, 84, 90, 109, 109, 114, 117, 120, 125, 135, 160, 178, 182, 186, 190, 195, 199, 201, 217, 218, 219, 220, 227, 239, 250, 254, 255, 259, 262, 267, 272, 288, 290, 292, 304, 307, 314, 355, 367, 374, 397], "ζ = 1": [75, 83, 88, 98, 117, 118, 120, 120, 124, 125, 150, 167, 168, 169, 175, 185, 190, 206, 206, 207, 209, 222, 223, 226, 238, 246, 248, 254, 259, 266, 272, 278, 280, 285, 291, 314, 330, 343, 344, 346, 375, 384]}, "(0, 0, ζ)": {"ζ = 0": [0, 0, 0, 90, 90, 104, 109, 125, 130, 135, 142, 143, 144, 152, 183, 185, 190, 191, 191, 202, 218, 221, 231, 241, 246, 247, 255, 258, 265, 271, 280, 283, 284, 291, 294, 301, 309, 338, 346, 360, 371, 407], "ζ = 1/2*": [50, 55, 85, 94, 102, 107, 110, 119, 121, 131, 132, 137, 156, 179, 184, 188, 191, 199, 201, 210, 220, 221, 229, 234, 243, 244, 251, 251, 261, 262, 275, 278, 279, 292, 296, 303, 330, 336, 344, 349, 378, 397], "ζ = 1": [75, 83, 88, 98, 117, 118, 120, 120, 124, 125, 150, 167, 168, 169, 175, 185, 190, 206, 206, 207, 209, 222, 223, 226, 238, 246, 248, 254, 259, 266, 272, 278, 280, 285, 291, 314, 330, 343, 344, 346, 375, 384]}}, "density_of_states": {"bin_width_cm-1": 25, "percent_of_modes": [0, 1, 2, 7, 11, 5, 6, 11, 10, 11, 11, 9, 6, 3, 4, 4, 0]}, "mean_frequency_cm-1": 216, "mean_frequency_by_element_cm-1": {"Ca": 211, "Sc": 198, "Ga": 168, "S": 234}, "debye_temperature_of_the_mean_frequency_K": 415, "widest_gap_cm-1": 0, "zero_point_energy_meV_per_atom": 40.2, "vibrational_free_energy_meV_per_atom": {"50 K": 40, "100 K": 38, "200 K": 24, "298 K": 0, "600 K": -115, "1000 K": -325}, "vibrational_entropy_J_per_K_mol_atoms": {"50 K": 1.8, "100 K": 7.4, "200 K": 18.9, "298 K": 27.5, "600 K": 44.0, "1000 K": 56.6}, "isochoric_heat_capacity_J_per_K_mol_atoms": {"50 K": 4.4, "100 K": 12.4, "200 K": 20.1, "298 K": 22.6, "600 K": 24.3, "1000 K": 24.7}, "isochoric_specific_heat_at_298_K_J_per_g_K": 0.558, "mean_on_site_force_constant_N_per_m": {"Ca": 123, "Sc": 120, "Ga": 144, "S": 116}, "rms_displacement_along_one_axis_at_298_K_Å": {"Ca": 0.096, "Sc": 0.091, "Ga": 0.086, "S": 0.091}, "rms_displacement_along_one_axis_at_0_K_Å": {"Ca": 0.05, "Sc": 0.048, "Ga": 0.042, "S": 0.052}, "rms_displacement_by_axis_at_298_K_Å": {"Ca": {"a": 0.093, "b": 0.097, "c": 0.098}, "Sc": {"a": 0.097, "b": 0.089, "c": 0.086}, "Ga": {"a": 0.091, "b": 0.082, "c": 0.085}, "S": {"a": 0.095, "b": 0.088, "c": 0.09}}}, "structure": {"cell": {"a": 7.451, "b": 7.67, "c": 10.722}, "sites": [["Ca", "4c", 0.25, 0.25, 0.25], ["Sc", "4a", 0, 0, 0], ["Ga", "4e", 0, 0.25, 0.6361], ["S", "8h", 0, 0.0093, 0.7601], ["S", "8i", 0.2426, 0.25, 0.9926]], "relaxed_in": "r²SCAN", "starting_structure": "a calculated one from the Alexandria database"}, "ground_state": {"method": "r²SCAN", "program": "dft", "energy_above_hull_meV_per_atom": 102, "magnetic_order": "none"}, "notes_on_the_results": {"notes": ["The zone's boundary is listed only where a wave doubles the cell. The softest mode there has 49% of its kinetic energy on S and 44% on Ca, and moves the atoms mostly along a.", "The spectrum has no gap wider than 6 cm⁻¹.", "The remaining notes are on the crystal's structure and ground state.", "In r²SCAN, a gap as narrow as this crystal's is often half the real one, or less."]}, "run_times": {"this_property": ["r²SCAN single point (14 atoms, 6×6×6 k-mesh): 55 s on 4 vCPUs (Intel Xeon).", "r²SCAN single point, 64 runs: from 25 s (14 atoms, 6×6×6 k-mesh) to 1.9 min (28 atoms, 108 k-points) on 16 vCPUs, summing to 69 min.", "r²SCAN DFPT permittivity and Born charges with their ground state (14 atoms, 5×5×5 k-mesh, further k-points of its own for the field's response): 2.2 min on 16 vCPUs (Intel Xeon).", "phonopy, phonon spectrum and thermal properties from given force constants (14 atoms): 6 s on 4 vCPUs (AMD EPYC).", "phonopy, phonon density of states from given force constants (14 atoms): 3 s on 4 vCPUs (AMD EPYC).", "phonopy, phonon dispersion from given force constants (14 atoms): 2 s on 4 vCPUs (AMD EPYC).", "Together these used 19 vCPU-hours."]}}